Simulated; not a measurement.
{"formula": "Ca3Nb4O12F2", "space_group": "R-3m", "property": "effective masses", "method": {"name": "r²SCAN without spin–orbit coupling or phonons, as the bare bands' conductivity masses, averaged over each edge's carriers at 300 K", "program": "The DFT code and BoltzTraP2 26.3.1", "known_error": "In our tests against HSE06 with spin–orbit coupling, r²SCAN's mean masses were 8% off for the electrons of 12 semiconductors and 13% off for the holes of nine, which were mostly too light."}, "notes": ["A carrier's mass is the harmonic mean over directions.", "The distance to the next band is the least at one k-point, among the states within 0.1 eV of the edge.", "Values are capped at 50 mₑ. A heavier mass is only rough, and the interpolation's noise can make it far too light.", "Coordinates of k are in the reciprocal axes of the conventional cell.", "The remaining notes are on the crystal's structure and ground state.", "In a wide-gap oxide of Ti, V, Nb, Ta, Mo or W, the gap in r²SCAN is typically 0 to 15% below the measured edge of absorption, by our tests."], "values": {"electron_mass_mₑ": 0.85, "electron_masses_by_direction_mₑ": {"in the ab plane": 1.0, "along c": 0.62}, "electron_density_of_states_mass_mₑ": 1.3, "effective_density_of_conduction_states_at_300_K_per_cm3": 3.5e+19, "conduction_bottom_at": "Γ", "distance_to_the_next_conduction_band_eV": 0.0, "hole_mass_mₑ": 2.4, "hole_masses_by_direction_mₑ": {"in the ab plane": 1.6, "along c": "over 50"}, "hole_density_of_states_mass_mₑ": 7.7, "effective_density_of_valence_states_at_300_K_per_cm3": 5.4e+20, "valence_top_at": "near k = (0.34, 0.34, 0)", "distance_to_the_next_valence_band_eV": 0.02}, "structure": {"cell": {"a": 7.425, "c": 17.81}, "sites": [["Ca", "9d", 0.5, 0, 0.5], ["Nb", "3b", 0, 0, 0.5], ["Nb", "9e", 0.5, 0, 0], ["O", "18h", 0.1234, 0.8766, 0.6913], ["O", "18h", 0.1304, 0.8696, 0.4417], ["F", "6c", 0, 0, 0.1379]], "relaxed_in": "r²SCAN", "starting_structure": "a calculated one from the Materials Project"}, "ground_state": {"method": "r²SCAN", "program": "dft", "energy_above_hull_meV_per_atom": 39, "magnetic_order": "none"}, "notes_on_the_results": {"notes": ["Two bands meet at the conduction bottom.", "Holes, whose edge lies at a point near k = (0.34, 0.34, 0): 1.61 mₑ in the ab plane and 130 along c, with a harmonic mean of 2.41. Their density-of-states mass, with all bands and valleys, is 7.71 mₑ. At the edge's own wavevector, the next band lies 0.40 eV lower. Among the states within 0.1 eV of the edge, that vertical distance falls to about 0.02 eV.", "The remaining notes are on the crystal's structure and ground state.", "Another structure of this formula, in space group P4_332, lies 17 meV per atom below the crystal."]}, "run_times": {"this_property": ["r²SCAN single point with band energies, 5 runs (21 atoms, 50 k-points): from 6 s (bands at 32 k-points) to 33 s (bands at 320 k-points) on 16 vCPUs (AMD EPYC), summing to 2.0 min.", "BoltzTraP2, band interpolation and Boltzmann transport (21 atoms, 8 bands, 441 irreducible k-points): 6 s on 4 vCPUs (AMD EPYC).", "Together these used 32 vCPU-minutes."]}}